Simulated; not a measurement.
{"film": "amorphous InGaZnO₄ of low density (5.24 g/cm³)", "defect": "one added F", "series": "Added F atoms in amorphous InGaZnO₄ of low density (5.24 g/cm³), from site to site", "method": "Plane-wave PAW DFT in our DFT code, at the one k-point (¼, ¼, ¼) and at the film's own fixed lattice. r²SCAN found the structures, with the middle of a smooth cutoff at 330 eV in the searches and then at 540 eV. HSE06, DD-PBE0 and HISS are single points at those structures, at 510 eV. DD-PBE0 has 1/ε∞ = 0.307 of exact exchange, by the film's calculated ε∞, and HISS is a double range-separated hybrid. An even number of electrons was relaxed without spin, and then tested for a lower magnetic state in r²SCAN, but not in the hybrids. \"HSE06, relaxed\" is no single point, but has each structure converged again in HSE06. At each charge DFT relaxed starting structures about the site. Where a first round of those gave a form of the wanted sort, with an even number of electrons, a learned potential proposed more. The lowest form of that sort was taken, which needn't be the lowest in the cell. Where hops were searched, it then settled, step by step, into any lower minimum that it reaches with its charge kept, either over less than 0.2 eV or, if that minimum is no hop away, by a way no higher than its lowest hop. The film wasn't annealed about it. Only the ion F⁻ was searched, between the film's atoms or in the place of an O that it pushes out. The first starts lay within about 3.5 Å of the chosen O, and were followed wherever they relaxed to. A formation energy has the Fermi level at the same method's conduction edge, counts F from ½F₂ at rest, and has Kumagai and Oba's correction for a charge's images. The edges are from a 2×2×2 mesh through Γ. Electrons that spread over more than a quarter of the atoms are the band's, and give no value. Atoms' charges and spins, lengths and harmonic wavenumbers are r²SCAN's, the last with all but the defect's own atoms held. A free energy adds the ideal gases, those atoms' modes and an O₂'s spin states, less the chosen O's three modes for each O of the film that those atoms include or replace, and no other change in the film's vibrations or edges. To see whether the glass itself had relaxed, each of r²SCAN's forms was undone and relaxed, which can miss a gain. A form one hop away wasn't, and may include one. It's the end of a hop that was recorded, and others may end lower. In, Ga and Zn count as bonded to O, F or N within 2.65, 2.35 and 2.5 Å, and to Cl within 0.35 more. Two anions are bonded within 2.1 Å, or 2.3 with Cl. A metal's count of O leaves out an added O₂. Its bond to O is broken or made if it passes that length by 0.15 Å on both sides. Coordinates are in Å from the middle of the defect's anions, or from the O that has most of a lone hole, as are a form's distances to the chosen site and to other forms. The film's change leaves out any atom that is added or taken out, with its bonds.", "film's_making": "The film is modelled by 8 cubic, periodic and stoichiometric cells of 168 atoms, with no surface and no hydrogen of their own. A learned potential cooled each from a melt, at 10 K/ps from 1,900 to 700 K, in a swollen box that it then released, which left it less dense, with wider voids. r²SCAN relaxed the cells to zero pressure, though a cube keeps a shear stress of about 1 GPa, and aged them: it put a vacancy (neutral, and +2) or a proton at each O, or a hydride beside each metal atom, relaxed, undid that and relaxed again, and kept any form that was over 0.04 eV lower with no O–O or metal–metal bond. A wider search can still find lower ones. A sputtered or ALD film isn't made so, and its structure may differ.", "known_errors": "At 30 sites of ten such defects in three compositions, r²SCAN's search was repeated with up to twice the starts and other random shakes. Of their 55 forms, 51 kept their energy within 0.05 eV. The other four differed by 0.3 to 0.5 eV (20 to 35% of r²SCAN's mean gap), two each way, so a search can miss a lower form. In cells four times as large, relaxed again in r²SCAN at the lower cutoff and with no new search, 55 formation energies moved by 0.13 eV, and 39 levels by 0.12 (root mean squares; both about 9% of that gap). Those of charged added O, of two holes and of two trapped electrons moved by up to 0.5. At the same structures, 16 r²SCAN levels differed in VASP by 0.04 eV, and 47 formation energies by 0.08 (root mean squares; 3 and 6% of that gap).", "lab_check": "No energy or level of this defect in an amorphous film was compared with a measurement, so those and their trends with composition are unchecked. In crystals, the enthalpies of making ZnF₂ and GaF₃ from their metals' oxides and F₂, with O₂ given off, were compared with measured ones, at 298 K and with r²SCAN's harmonic modes. HSE06's were 2.5% off (0.05 eV for each F; a root mean square), within our bar of 0.2 eV, r²SCAN's and DD-PBE0's 3%, and HISS's 6%. HSE06's gap of amorphous InGaZnO₄ is 21% under measured ones, and DD-PBE0's and HISS's are 8 to 9% over.", "cell": {"atoms": "In24 Ga24 Zn24 O96", "side_Å": 13.5, "film's_density_g/cm³": 5.24}, "site": "cell 4, site 93, an O that was chosen at random, apart from its cell's others", "cell's_gap_eV": {"r²SCAN": 1.56, "HSE06": 2.66, "DD-PBE0": 3.91, "HISS": 3.53, "HSE06, relaxed": 2.73}, "calculated_static_permittivity_in_the_correction": 10.0, "charges": [{"charge": "−1", "starting_structures": "45", "it_is": "a fluoride ion", "its_anions": [{"atom": "F", "its_metals_(and_how_many_O_each_has)": "Zn at 2.00 Å (3 O), Zn at 2.03 Å (3 O)", "Bader_charge_e": -0.78}], "from_the_chosen_site_Å": 4.69, "film's_change": {"furthest_move": "Zn by 0.78 Å", "move_over_0.5_Å": "2 Zn"}, "atoms_within_3.5_Å_xyz": "F 0.00 0.00 0.00; Zn 0.68 0.42 -1.84; Zn -1.16 -1.29 1.06; O -0.88 -0.16 -2.80; O -0.20 -2.92 0.71; O 2.54 -1.73 -0.71; O -2.99 -1.15 0.33; Zn 1.74 -2.76 0.68; O 1.27 2.31 -2.26", "its_own_atoms'_wavenumbers_cm⁻¹": [343, 203, 148], "formation_energy_eV": {"r²SCAN": -3.3, "HSE06": -3.4, "DD-PBE0": -3.93, "HISS": -3.85, "HSE06, relaxed": -3.43}, "of_which_the_images'_correction_in_r²SCAN_eV": 0.15, "to_add_for_a_free_energy_eV": {"against": "1 bar of F₂", "100 °C": 0.3}}], "note_on_the_runs": "A run of rough relaxations has up to four, with the time of all and the steps of the longest.", "run_times": ["rough r²SCAN relaxations of a search, in our DFT code, 13 runs (168 to 169 atoms): 132 to 1,486 s each on 4 vCPUs (AMD EPYC, Intel Xeon).", "relaxations with a learned potential, and not DFT (169 atoms): 5 s on one shared H100.", "r²SCAN relaxation and single point, in our DFT code (169 atoms): 898 s on 8 vCPUs (Intel Xeon).", "single points in HSE06, DD-PBE0, HISS, with the search for lower states, in our DFT code, 2 runs (168 to 169 atoms): 43 to 49 s each on one H100.", "HSE06 relaxation and single point, in our DFT code, 2 runs (168 to 169 atoms): 23 to 25 s each on one H100.", "r²SCAN force constants by finite differences, in our DFT code, 2 runs (168 to 169 atoms): 371 to 1,329 s each on 8 vCPUs (AMD EPYC, Intel Xeon).", "the molecule F₂ in each method, with its modes, in our DFT code (2 atoms): 117 s on 8 vCPUs (AMD EPYC).", "rough r²SCAN relaxations of a search, in our DFT code (168 atoms): 11 s on one H200.", "r²SCAN relaxation and single point, in our DFT code (168 atoms): 18 s on one H200.", "single points in r²SCAN, HSE06, DD-PBE0, HISS, with the search for lower states, in our DFT code (168 atoms): 125 s on one H200.", "single points in HSE06, with the search for lower states, in our DFT code (168 atoms): 43 s on one H100."]}